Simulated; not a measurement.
{"formula": "Ni3Fe4(PO4)6", "space_group": "P-1", "property": "electronic permittivity and Born charges", "method": {"name": "HSE06 perturbation theory, with the ions held, on the structure from r²SCAN+U (U = 2.4 eV on Ni and 2.5 eV on Fe), in its magnetic order", "program": "dft", "known_error": "In our tests of HSE06 on 15 magnetic insulators, beside four in which it gave no value or didn't finish, the electronic permittivity was typically 6% from the measured one, and no crystal's mean error was much over 10%, except in two compounds of Eu, whose values were 20 and 51% too high."}, "notes": ["The indices and the reflectance, at normal incidence, hold well below the gap and above the vibrations, and the polarisability is by Clausius and Mossotti's relation. A single permittivity is a mean over directions, and the single index and the reflectance follow from the mean electronic permittivity. The principal indices are listed lowest first, and the birefringence is their spread.", "Tensors have x along a and y in the plane of a and b, and a Born tensor is that of the atom at its site's listed position, with a row for each direction of the field. An element's sites are numbered in the structure's order.", "The structure's stability wasn't tested in HSE06.", "The remaining notes are on the crystal's structure and ground state.", "In our tests on oxides, the gap in r²SCAN with a U missed measured ones by 0.5 eV on average, and was about as often too wide as too narrow.", "r²SCAN+U can choose the wrong magnetic order, or give one to a crystal that really has none."], "values": {"electronic_permittivity": 3.51, "refractive_index": 1.87, "principal_refractive_indices": [1.839, 1.875, 1.904], "birefringence": 0.064, "reflectance_below_the_gap": 0.092, "electronic_polarisability_Å3_per_formula_unit": 43.9, "electronic_permittivity_tensor": [[3.52, 0.03, -0.1], [0.03, 3.54, -0.04], [-0.1, -0.04, 3.46]], "born_charges_e": [{"site": "Ni1", "mean": 2.39, "tensor": [[2.06, -0.03, -0.06], [-0.05, 2.76, 0.05], [-0.11, -0.05, 2.35]]}, {"site": "Ni2", "mean": 2.28, "tensor": [[2.41, -0.19, -0.17], [-0.13, 2.43, -0.03], [-0.17, -0.12, 2.0]]}, {"site": "Fe1", "mean": 3.88, "tensor": [[4.12, 0.02, -0.22], [0.14, 3.79, 0.35], [-0.25, -0.03, 3.73]]}, {"site": "Fe2", "mean": 3.76, "tensor": [[3.68, 0.24, -0.28], [0.06, 3.76, -0.61], [-0.2, 0, 3.84]]}, {"site": "P1", "mean": 3.94, "tensor": [[4.39, -0.19, 0.11], [-0.18, 3.34, -0.32], [0.08, -0.03, 4.08]]}, {"site": "P2", "mean": 4.17, "tensor": [[3.8, 0.26, 0.02], [-0.05, 4.41, 0.3], [0.18, 0.42, 4.29]]}, {"site": "P3", "mean": 4.34, "tensor": [[4.75, -0.01, -0.02], [0.26, 4.3, -0.04], [-0.09, -0.73, 3.95]]}, {"site": "O1", "mean": -1.96, "tensor": [[-2.07, 0.32, -0.31], [0.41, -1.66, 0.63], [-0.49, 0.72, -2.15]]}, {"site": "O2", "mean": -2.03, "tensor": [[-1.21, 0.15, 0.36], [-0.03, -2.01, 0.39], [0.4, 0.15, -2.87]]}, {"site": "O3", "mean": -1.66, "tensor": [[-1.39, 0.54, 0.29], [0.48, -2.01, -0.49], [0.28, -0.5, -1.59]]}, {"site": "O4", "mean": -1.92, "tensor": [[-2.72, -0.52, 0.17], [-0.35, -1.8, -0.12], [0.15, -0.19, -1.22]]}, {"site": "O5", "mean": -1.96, "tensor": [[-1.14, 0.08, 0.07], [0.22, -2.88, -1.24], [0.1, -1.14, -1.85]]}, {"site": "O6", "mean": -1.95, "tensor": [[-1.35, -0.33, 0.43], [-0.27, -1.75, -0.29], [0.5, -0.35, -2.74]]}, {"site": "O7", "mean": -2.04, "tensor": [[-3.6, 0.09, 0.75], [-0.13, -1.12, 0], [0.71, 0.08, -1.4]]}, {"site": "O8", "mean": -1.84, "tensor": [[-1.24, 0.05, -0.23], [-0.01, -2.39, -0.54], [-0.23, -0.21, -1.88]]}, {"site": "O9", "mean": -2.13, "tensor": [[-2.93, 0.48, -0.42], [0.44, -1.61, 0.64], [-0.43, 0.59, -1.86]]}, {"site": "O10", "mean": -2.05, "tensor": [[-2.83, 0.05, -0.74], [0.18, -1.24, 0.3], [-0.63, 0.44, -2.09]]}, {"site": "O11", "mean": -2.07, "tensor": [[-1.25, -0.33, 0.19], [-0.34, -2.79, 1.35], [0.2, 1.42, -2.17]]}, {"site": "O12", "mean": -1.95, "tensor": [[-2.45, -0.69, 0.04], [-0.68, -2.14, -0.3], [-0.05, -0.48, -1.26]]}]}, "structure": {"cell": {"a": 6.327, "b": 7.929, "c": 9.201, "alpha": 104.43, "beta": 108.68, "gamma": 101.24}, "sites": [["Ni", "1a", 0, 0, 0], ["Ni", "2i", 0.2663, 0.8023, 0.2738], ["Fe", "2i", 0.0489, 0.7253, 0.5256], ["Fe", "2i", 0.3902, 0.4521, 0.1202], ["P", "2i", 0.0909, 0.5951, 0.8342], ["P", "2i", 0.2355, 0.1458, 0.7758], ["P", "2i", 0.3974, 0.2254, 0.375], ["O", "2i", 0.022, 0.1907, 0.6692], ["O", "2i", 0.0614, 0.552, 0.6534], ["O", "2i", 0.1177, 0.7876, 0.9246], ["O", "2i", 0.1269, 0.5331, 0.1624], ["O", "2i", 0.2139, 0.9467, 0.7096], ["O", "2i", 0.2347, 0.1939, 0.9508], ["O", "2i", 0.2468, 0.2696, 0.4695], ["O", "2i", 0.2733, 0.0395, 0.2367], ["O", "2i", 0.3066, 0.5338, 0.914], ["O", "2i", 0.3685, 0.7737, 0.5002], ["O", "2i", 0.4541, 0.3695, 0.2982], ["O", "2i", 0.4631, 0.2628, 0.778]], "relaxed_in": "r²SCAN+U (U = 2.4 eV on Ni and 2.5 eV on Fe)", "starting_structure": "a measured one from the Crystallography Open Database"}, "ground_state": {"method": "r²SCAN+U", "program": "dft", "energy_above_hull_meV_per_atom": 0, "magnetic_order": "antiferromagnetic"}, "run_times": {"this_property": ["HSE06 single point (74 atoms, 8 k-points, spin-polarised): 82 min on 16 vCPUs (AMD EPYC).", "HSE06 DFPT permittivity and Born charges with their ground state (74 atoms, 8 k-points, further k-points of its own for the field's response, spin-polarised): 29 min on 32 vCPUs (AMD EPYC).", "Together these used 37 vCPU-hours."]}}